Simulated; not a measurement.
{"formula": "Ti2V2O7", "space_group": "C2/m", "property": "vacancy", "of": {"defect": "O vacancy", "charge": 0}, "method": {"name": "r²SCAN+U (U = 1.4 eV on Ti and 1 eV on V) supercell, relaxed in a fixed cell", "program": "dft", "known_error": ""}, "notes": ["Only the neutral defect was calculated, though in a crystal with a gap a charged one may cost less.", "An element's sites are numbered in the order in which the structure lists them.", "The remaining notes are on the crystal's structure and ground state.", "In our tests on oxides, the gap in r²SCAN with a U missed measured ones by 0.5 eV on average, and was about as often too wide as too narrow.", "r²SCAN+U can choose the wrong magnetic order, or give one to a crystal that really has none."], "caution": "Some of these results are doubtful; see the notes after them.", "structure": {"cell": {"a": 6.231, "b": 8.45, "c": 5.125, "beta": 98.86}, "sites": [["Ti", "4i", 0.2597, 0, 0.3989], ["V", "4g", 0, 0.3115, 0], ["O", "2c", 0, 0, 0.5], ["O", "4i", 0.4307, 0, 0.7421], ["O", "8j", 0.2333, 0.1845, 0.2061]], "relaxed_in": "r²SCAN+U (U = 1.4 eV on Ti and 1 eV on V)", "starting_structure": "a calculated one from the Alexandria database"}, "values": {"formation_energy_with_its_atom_put_in_its_element_eV": null, "element_as": null, "change_of_net_moment_muB": null}, "ground_state": {"method": "r²SCAN+U", "program": "dft", "energy_above_hull_meV_per_atom": 89, "magnetic_order": "antiferromagnetic"}, "notes_on_the_results": {"notes": ["Another defect let the crystal relax to a form that is 11 meV per atom lower, so the crystal is unstable at 0 K.", "Its energy isn't settled. It changes how the orbitals are filled over 5.0 Å away, so the supercell has left the crystal's state. In a supercell of 88 atoms that repeats every 10.5 Å, the calculation gave 3.86 eV for the vacancy on O1, against O₂'s fitted energy. The vacancy is set against the supercell relaxed without it, which lies 0.08 eV under the undistorted crystal. A lone vacancy's energy in this crystal may be very different, so nothing here counts as a value. A learned potential (PET-OMat) gave DFT its first guess."]}, "run_times": {"this_property": ["The learned potential PET-OMat, relaxations of a supercell with a vacancy (87 atoms, 3 defect positions): 1.8 min on 16 vCPUs (Intel Xeon).", "r²SCAN+U single point, 5 runs (spin-polarised): from 29 s (22 atoms, 64 k-points) to 5.1 min (88 atoms, 16 k-points) on 16 vCPUs (Intel Xeon), summing to 20 min.", "r²SCAN+U single point (22 atoms, 36 k-points, spin-polarised): 32 s on 4 vCPUs (Intel Xeon).", "r²SCAN+U relaxation in a fixed cell, 8 runs (9 k-points, spin-polarised): from 3.8 min (87 atoms, 13 steps) to 21 min (87 atoms, 27 steps) on 16 vCPUs, summing to 89 min.", "Together these used 30 vCPU-hours.", "Its runs, timed or not, include those on the perfect crystal, but not any shared ones behind its element's energy."]}}